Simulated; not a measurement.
{"material": "SrTiO₃/CaSnO₃ on CaSnO₃(001)", "family": "junctions of perovskite oxides", "design": {"substrate": "CaSnO3", "face": "001", "first": "SrTiO3", "second": "CaSnO3"}, "junction": "SrTiO₃/CaSnO₃ on CaSnO₃(001)", "structure": "perovskite", "substrate": "CaSnO₃", "face": "(001)", "method": {"program": "dft", "version": "0.2.0 for most permittivities and relaxations of superlattices", "settings": "PAW at 520 eV. Each layer is relaxed in r²SCAN as a strained bulk crystal. Its band edges are those of a dielectric-dependent hybrid, which is PBE0 with its share of exact exchange set once to the inverse of the layer's electronic permittivity in r²SCAN. r²SCAN adds the shifts from a finer k-mesh and from spin–orbit coupling. The potentials at the atoms of an r²SCAN superlattice line up the two layers, whose middles are held while the interfaces relax, and the barriers are the mean of its two interfaces'."}, "check_against_measurements": {"summary": "The barrier for holes was compared with five measured junctions (Schafranek et al., 2011; Treske et al., 2015; Baniecki et al., 2017; Kim et al., 2019; Hoffmann et al., 2026), which are too few for a verdict. Two of the five are photoemission values that their authors think 0.3 and 0.4 eV too small, and two more junctions were left out since laboratories disagree. Its mean error was 0.58 eV in a value, more than the measured values' mean size of 0.34 eV, and 0.43 eV in a change between two junctions, which beats predicting no change (0.73 eV) only through one of the five. Two barriers calculated as 1.1 eV were measured as 0.16 and 0.30 eV, and one calculated as −0.54 eV as 0.15 eV. HSE06, which hadn't been chosen beforehand, did better on the same five, with 0.37 eV in a value and 0.16 eV in a change. The barrier for electrons did worse than predicting no change, with a mean error of 1.2 eV on six junctions, whose values were derived from valence offsets and gaps, or from tunnelling fits that their authors call underestimates (Kim et al., 2017 and 2019; Cho et al., 2021). Alloys and the gaps are unchecked.", "properties": {"barrier for holes": {"bar": "missed, with too few cases, an error in a change of 0.43 eV, against a bar of 0.35 and 0.73 for predicting no change, and an error in a value of 0.58 eV, against a bar of 0.17", "least_change_taken_as_resolved": "0.75 eV"}}, "failed": {"barrier for electrons": "an error in a change of 0.83 eV, against a bar of 0.13 and 0.27 for predicting no change"}}, "warnings": "An alloy is one small ordered cell, the interfaces are undoped, and the atoms don't vibrate. Whether a layer could be grown, or would relax its strain, separate or take another structure, is untested. Each bulk layer keeps a centre of inversion, so a ferroelectric is calculated unpolarised. The superlattice's free planes can polarise. In five junctions with a titanate, barring their moves in the plane changed the r²SCAN line-up by up to 0.05 eV. Relaxed in the DFT code's r²SCAN, eleven alloys' lattice constants lay from 0.1% below to 0.8% above the interpolated ones, so an alloy's strains can be out by that much. Two B cations in equal amounts are in rock-salt order, whose gap may be far from a random alloy's. The layers share an AO plane at one interface and a BO₂ plane at the other, and the barriers are the mean of the two. Those planes leave no charge even where the cations' valences differ, so any electron gas is left out.", "definitions": "The barrier for electrons is the second layer's conduction edge less the first's, and that for holes is the first's valence edge less the second's. Of the four methods, the last is the result, and the only one that the check against measurements speaks of. The substrate only sets the lattice in the plane. Strain is positive under tension, against a lattice that in an alloy is interpolated linearly between calculated ones.", "barriers_from_the_first_layer_into_the_second_eV": {"r²SCAN": {"electrons": 0.524, "holes": 0.495}, "HSE06": {"electrons": 0.275, "holes": 0.587}, "dielectric-dependent hybrid": {"electrons": 0.518, "holes": 1.049}, "that hybrid with spin–orbit coupling": {"electrons": 0.526, "holes": 1.053}}, "calculated_alignment": "straddling (type I)", "layers": [{"material": "SrTiO₃", "is_an_ordered_model_of_an_alloy": false, "strains_along_the_cell_vectors_in_the_plane_percent": [1.25, 1.25], "principal_strains_in_the_plane_percent": [1.25, 1.25], "strain_along_the_growth_percent": -0.82, "mean_bonds_A": {"Ti–O": 1.967}, "mean_B_O_B_angles_degrees": {"in the plane": 174.5, "across the plane": 171.9}, "electronic_permittivity_r2scan": 5.67, "share_of_exact_exchange": 0.176, "orbitals_of_the_edges_r2scan": {"valence": {"O 2p": 0.998}, "conduction": {"O 2p": 0.007, "Ti 3d": 0.993}}, "gap_eV": {"r²SCAN": 2.268, "HSE06": 3.348, "dielectric-dependent hybrid": 3.414, "that hybrid with spin–orbit coupling": 3.407}, "structure_before_relaxing_A": {"symbols": ["O", "O", "O", "O", "O", "O", "O", "O", "O", "O", "O", "O", "Ti", "Ti", "Ti", "Ti", "Sr", "Sr", "Sr", "Sr"], "cell": [[5.593, 0.0, 0.0], [0.0, 5.593, 0.0], [0.0, 0.0, 7.754031]], "positions": [[1.258425, 1.538075, -0.193854], [4.054925, 1.258425, 0.193854], [1.538075, 4.334575, -0.193854], [4.334575, 4.054925, 0.193854], [0.279646, 0.0, 1.938508], [2.516854, 2.7965, 1.938508], [1.258425, 1.538075, 4.070869], [4.054925, 1.258425, 3.683162], [1.538075, 4.334575, 4.070869], [4.334575, 4.054925, 3.683162], [-0.279646, 0.0, 5.815523], [3.076146, 2.7965, 5.815523], [0.0, 0.0, 0.0], [2.7965, 2.7965, 0.0], [0.0, 0.0, 3.877016], [2.7965, 2.7965, 3.877016], [2.7965, 0.0, 1.938508], [0.0, 2.7965, 1.938508], [2.7965, 0.0, 5.815523], [0.0, 2.7965, 5.815523]]}, "structure_after_relaxing_A": {"symbols": ["O", "O", "O", "O", "O", "O", "O", "O", "O", "O", "O", "O", "Ti", "Ti", "Ti", "Ti", "Sr", "Sr", "Sr", "Sr"], "cell": [[5.593, 0.0, 0.0], [0.0, 5.593, 0.0], [0.0, 0.0, 7.74763]], "positions": [[1.396837, 1.399715, 7.653374], [4.193337, 1.396785, 0.094256], [1.399663, 4.196215, 7.653374], [4.196163, 4.193285, 0.094256], [0.136453, 0.000146, 1.936908], [2.660047, 2.796646, 1.936908], [1.396837, 1.399715, 3.968072], [4.193337, 1.396785, 3.779559], [1.399663, 4.196215, 3.968072], [4.196163, 4.193285, 3.779559], [5.456547, -0.000146, 5.810723], [2.932953, 2.796354, 5.810723], [0.0, -0.0, 0.0], [2.7965, 2.7965, 0.0], [-0.0, -0.0, 3.873815], [2.7965, 2.7965, 3.873815], [2.794516, -0.000634, 1.936908], [0.001984, 2.795866, 1.936908], [2.798484, 0.000634, 5.810723], [-0.001984, 2.797134, 5.810723]]}}, {"material": "CaSnO₃", "is_an_ordered_model_of_an_alloy": false, "strains_along_the_cell_vectors_in_the_plane_percent": [0.0, 0.0], "principal_strains_in_the_plane_percent": [0.0, 0.0], "strain_along_the_growth_percent": -0.08, "mean_bonds_A": {"Sn–O": 2.063}, "mean_B_O_B_angles_degrees": {"in the plane": 147.4, "across the plane": 145.7}, "electronic_permittivity_r2scan": 3.93, "share_of_exact_exchange": 0.255, "orbitals_of_the_edges_r2scan": {"valence": {"O 2p": 0.989, "Ca 3p": 0.005}, "conduction": {"O 2s": 0.246, "O 2p": 0.224, "Sn 5s": 0.386, "Ca 3s": 0.007, "Ca 4s": 0.138}}, "gap_eV": {"r²SCAN": 3.287, "HSE06": 4.21, "dielectric-dependent hybrid": 4.982, "that hybrid with spin–orbit coupling": 4.986}, "structure_before_relaxing_A": {"symbols": ["O", "O", "O", "O", "O", "O", "O", "O", "O", "O", "O", "O", "Sn", "Sn", "Sn", "Sn", "Ca", "Ca", "Ca", "Ca"], "cell": [[5.593, 0.0, 0.0], [0.0, 5.593, 0.0], [0.0, 0.0, 7.909]], "positions": [[1.258425, 1.538075, -0.197742], [4.054925, 1.258425, 0.197742], [1.538075, 4.334575, -0.197742], [4.334575, 4.054925, 0.197742], [0.279625, 0.0, 1.97725], [2.516875, 2.7965, 1.97725], [1.258425, 1.538075, 4.152242], [4.054925, 1.258425, 3.756758], [1.538075, 4.334575, 4.152242], [4.334575, 4.054925, 3.756758], [-0.279625, 0.0, 5.93175], [3.076125, 2.7965, 5.93175], [0.0, 0.0, 0.0], [2.7965, 2.7965, 0.0], [0.0, 0.0, 3.9545], [2.7965, 2.7965, 3.9545], [2.7965, 0.0, 1.97725], [0.0, 2.7965, 1.97725], [2.7965, 0.0, 5.93175], [0.0, 2.7965, 5.93175]]}, "structure_after_relaxing_A": {"symbols": ["O", "O", "O", "O", "O", "O", "O", "O", "O", "O", "O", "O", "Sn", "Sn", "Sn", "Sn", "Ca", "Ca", "Ca", "Ca"], "cell": [[5.593, 0.0, 0.0], [0.0, 5.593, 0.0], [0.0, 0.0, 7.902447]], "positions": [[1.115917, 1.671458, 7.477641], [3.912417, 1.125042, 0.424807], [1.680583, 4.467958, 7.477641], [4.477083, 3.921542, 0.424807], [0.5728, 0.207609, 1.975612], [2.2237, 3.004109, 1.975612], [1.115917, 1.671458, 4.376031], [3.912417, 1.125042, 3.526417], [1.680583, 4.467958, 4.376031], [4.477083, 3.921542, 3.526417], [5.0202, -0.207609, 5.926836], [3.3693, 2.588891, 5.926836], [0.0, 0.0, 0.0], [2.7965, 2.7965, 0.0], [-0.0, 0.0, 3.951224], [2.7965, 2.7965, 3.951224], [2.860083, -0.270227, 1.975612], [-0.063583, 2.526273, 1.975612], [2.732917, 0.270227, 5.926836], [0.063583, 3.066727, 5.926836]]}}], "superlattice": {"thicknesses_A": {"CaSnO₃": 21.7, "SrTiO₃": 25.2}, "atoms_held": [1, 3, 6, 8, 11, 14, 17, 20, 23, 26, 29, 31, 34, 36, 39, 42, 45, 48, 51, 53, 56, 59, 63, 66, 70, 73, 76, 79, 82, 85, 89, 92, 95, 98, 102, 105, 108, 111, 115, 118], "structure_before_relaxing_A": {"symbols": ["O", "O", "O", "O", "O", "O", "O", "O", "O", "O", "O", "O", "O", "O", "O", "O", "O", "O", "O", "O", "O", "O", "O", "O", "O", "O", "O", "O", "O", "O", "O", "O", "O", "Sn", "Sn", "Sn", "Sn", "Sn", "Sn", "Sn", "Sn", "Sn", "Sn", "Sn", "Ca", "Ca", "Ca", "Ca", "Ca", "Ca", "Ca", "Ca", "Ca", "Ca", "Ca", "O", "O", "O", "O", "O", "O", "O", "O", "O", "O", "O", "O", "O", "O", "O", "O", "O", "O", "O", "O", "O", "O", "O", "O", "O", "O", "O", "O", "O", "O", "O", "O", "O", "O", "O", "O", "O", "O", "O", "Ti", "Ti", "Ti", "Ti", "Ti", "Ti", "Ti", "Ti", "Ti", "Ti", "Ti", "Ti", "Ti", "Sr", "Sr", "Sr", "Sr", "Sr", "Sr", "Sr", "Sr", "Sr", "Sr", "Sr", "Sr", "Sr"], "cell": [[5.593, 0.0, 0.0], [0.0, 5.593, 0.0], [0.0, 0.0, 46.911527]], "positions": [[1.115917, 1.671458, 46.48672], [1.115917, 1.671458, 7.477641], [1.115917, 1.671458, 15.380088], [3.912417, 1.125042, 8.327254], [3.912417, 1.125042, 16.229701], [1.680583, 4.467958, 46.48672], [1.680583, 4.467958, 7.477641], [1.680583, 4.467958, 15.380088], [4.477083, 3.921542, 8.327254], [4.477083, 3.921542, 16.229701], [0.5728, 0.207609, 1.975612], [0.5728, 0.207609, 9.878059], [0.5728, 0.207609, 17.780506], [2.2237, 3.004109, 1.975612], [2.2237, 3.004109, 9.878059], [2.2237, 3.004109, 17.780506], [1.115917, 1.671458, 4.376031], [1.115917, 1.671458, 12.278478], [1.115917, 1.671458, 20.180925], [3.912417, 1.125042, 3.526417], [3.912417, 1.125042, 11.428864], [3.912417, 1.125042, 19.331311], [1.680583, 4.467958, 4.376031], [1.680583, 4.467958, 12.278478], [1.680583, 4.467958, 20.180925], [4.477083, 3.921542, 3.526417], [4.477083, 3.921542, 11.428864], [4.477083, 3.921542, 19.331311], [5.0202, 5.385391, 5.926836], [5.0202, 5.385391, 13.829283], [3.3693, 2.588891, 5.926836], [3.3693, 2.588891, 13.829283], [3.3693, 2.588891, 21.73173], [-0.0, -0.0, -0.0], [-0.0, -0.0, 7.902447], [-0.0, -0.0, 15.804894], [2.7965, 2.7965, 7.902447], [2.7965, 2.7965, 15.804894], [-0.0, -0.0, 3.951224], [-0.0, -0.0, 11.853671], [-0.0, -0.0, 19.756118], [2.7965, 2.7965, 3.951224], [2.7965, 2.7965, 11.853671], [2.7965, 2.7965, 19.756118], [2.860083, 5.322773, 1.975612], [2.860083, 5.322773, 9.878059], [2.860083, 5.322773, 17.780506], [5.529417, 2.526273, 1.975612], [5.529417, 2.526273, 9.878059], [5.529417, 2.526273, 17.780506], [2.732917, 0.270227, 5.926836], [2.732917, 0.270227, 13.829283], [0.063583, 3.066727, 5.926836], [0.063583, 3.066727, 13.829283], [0.063583, 3.066727, 21.73173], [1.396837, 1.399715, 23.57438], [1.396837, 1.399715, 31.32201], [1.396837, 1.399715, 39.06964], [4.193337, 1.396785, 23.762892], [4.193337, 1.396785, 31.510522], [4.193337, 1.396785, 39.258152], [4.193337, 1.396785, 0.094256], [1.399663, 4.196215, 23.57438], [1.399663, 4.196215, 31.32201], [1.399663, 4.196215, 39.06964], [4.196163, 4.193285, 23.762892], [4.196163, 4.193285, 31.510522], [4.196163, 4.193285, 39.258152], [4.196163, 4.193285, 0.094256], [0.136453, 0.000146, 25.605544], [0.136453, 0.000146, 33.353174], [0.136453, 0.000146, 41.100804], [2.660047, 2.796646, 25.605544], [2.660047, 2.796646, 33.353174], [2.660047, 2.796646, 41.100804], [1.396837, 1.399715, 27.636708], [1.396837, 1.399715, 35.384338], [1.396837, 1.399715, 43.131968], [4.193337, 1.396785, 27.448195], [4.193337, 1.396785, 35.195825], [4.193337, 1.396785, 42.943455], [1.399663, 4.196215, 27.636708], [1.399663, 4.196215, 35.384338], [1.399663, 4.196215, 43.131968], [4.196163, 4.193285, 27.448195], [4.196163, 4.193285, 35.195825], [4.196163, 4.193285, 42.943455], [5.456547, 5.592854, 21.731729], [5.456547, 5.592854, 29.479359], [5.456547, 5.592854, 37.226989], [5.456547, 5.592854, 44.974619], [2.932953, 2.796354, 29.479359], [2.932953, 2.796354, 37.226989], [2.932953, 2.796354, 44.974619], [-0.0, -0.0, 23.668636], [-0.0, -0.0, 31.416266], [-0.0, -0.0, 39.163896], [2.7965, 2.7965, 23.668636], [2.7965, 2.7965, 31.416266], [2.7965, 2.7965, 39.163896], [2.7965, 2.7965, -0.0], [-0.0, -0.0, 27.542451], [-0.0, -0.0, 35.290081], [-0.0, -0.0, 43.037711], [2.7965, 2.7965, 27.542451], [2.7965, 2.7965, 35.290081], [2.7965, 2.7965, 43.037711], [2.794516, 5.592366, 25.605544], [2.794516, 5.592366, 33.353174], [2.794516, 5.592366, 41.100804], [0.001984, 2.795866, 25.605544], [0.001984, 2.795866, 33.353174], [0.001984, 2.795866, 41.100804], [2.798484, 0.000634, 21.731729], [2.798484, 0.000634, 29.479359], [2.798484, 0.000634, 37.226989], [2.798484, 0.000634, 44.974619], [5.591016, 2.797134, 29.479359], [5.591016, 2.797134, 37.226989], [5.591016, 2.797134, 44.974619]]}, "structure_after_relaxing_A": {"symbols": ["O", "O", "O", "O", "O", "O", "O", "O", "O", "O", "O", "O", "O", "O", "O", "O", "O", "O", "O", "O", "O", "O", "O", "O", "O", "O", "O", "O", "O", "O", "O", "O", "O", "Sn", "Sn", "Sn", "Sn", "Sn", "Sn", "Sn", "Sn", "Sn", "Sn", "Sn", "Ca", "Ca", "Ca", "Ca", "Ca", "Ca", "Ca", "Ca", "Ca", "Ca", "Ca", "O", "O", "O", "O", "O", "O", "O", "O", "O", "O", "O", "O", "O", "O", "O", "O", "O", "O", "O", "O", "O", "O", "O", "O", "O", "O", "O", "O", "O", "O", "O", "O", "O", "O", "O", "O", "O", "O", "O", "Ti", "Ti", "Ti", "Ti", "Ti", "Ti", "Ti", "Ti", "Ti", "Ti", "Ti", "Ti", "Ti", "Sr", "Sr", "Sr", "Sr", "Sr", "Sr", "Sr", "Sr", "Sr", "Sr", "Sr", "Sr", "Sr"], "cell": [[5.593, 0.0, 0.0], [0.0, 5.593, 0.0], [0.0, 0.0, 46.911527]], "positions": [[1.234235, 1.632309, 46.692972], [1.115917, 1.671458, 7.477641], [1.118013, 1.668339, 15.363895], [3.912417, 1.125042, 8.327254], [3.908386, 1.125814, 16.239046], [1.660005, 4.370668, 46.694247], [1.680583, 4.467958, 7.477641], [1.678155, 4.469821, 15.386023], [4.477083, 3.921542, 8.327254], [4.474926, 3.925295, 16.238779], [0.549694, 0.186451, 2.013648], [0.5728, 0.207609, 9.878059], [0.557468, 0.229582, 17.776523], [2.301984, 2.946076, 1.953705], [2.2237, 3.004109, 9.878059], [2.224641, 2.981352, 17.768964], [1.118169, 1.664654, 4.381964], [1.115917, 1.671458, 12.278478], [1.060096, 1.715738, 20.183831], [3.901247, 1.109351, 3.515601], [3.912417, 1.125042, 11.428864], [3.891228, 1.117939, 19.395795], [1.672454, 4.453686, 4.371263], [1.680583, 4.467958, 12.278478], [1.665311, 4.469685, 20.074752], [4.478896, 3.913593, 3.50743], [4.477083, 3.921542, 11.428864], [4.442314, 3.940547, 19.365779], [5.010591, 5.378707, 5.931899], [5.0202, 5.385391, 13.829283], [3.374727, 2.584953, 5.925992], [3.3693, 2.588891, 13.829283], [3.229224, 2.749762, 21.765821], [0.016043, -0.025801, 0.062792], [0.0, 0.0, 7.902447], [-0.004622, 0.007231, 15.803749], [2.7965, 2.7965, 7.902447], [2.79514, 2.795098, 15.801646], [-0.013143, -0.000781, 3.968393], [0.0, 0.0, 11.853671], [0.006492, 0.00222, 19.74709], [2.802805, 2.790468, 3.950968], [2.7965, 2.7965, 11.853671], [2.761952, 2.788464, 19.750188], [2.853249, 5.328087, 1.917145], [2.860083, 5.322773, 9.878059], [2.849204, 5.316667, 17.795327], [5.538095, 2.553321, 1.924421], [5.529417, 2.526273, 9.878059], [5.521267, 2.547956, 17.8082], [2.723447, 0.267903, 5.919602], [2.732917, 0.270227, 13.829283], [0.069168, 3.063271, 5.926657], [0.063583, 3.066727, 13.829283], [0.021787, 3.027596, 21.860638], [1.267971, 1.48011, 23.466041], [1.396837, 1.399715, 31.32201], [1.42478, 1.335073, 39.056746], [4.122856, 1.30221, 23.869384], [4.193337, 1.396785, 31.510522], [4.239586, 1.408193, 39.271176], [3.965395, 1.225343, 0.33285], [1.475433, 4.225106, 23.503186], [1.399663, 4.196215, 31.32201], [1.366112, 4.135113, 39.057354], [4.24294, 4.112696, 23.888723], [4.196163, 4.193285, 31.510522], [4.149174, 4.206326, 39.272663], [4.378718, 3.948778, 0.340951], [0.226118, -0.003617, 25.605981], [0.136453, 0.000146, 33.353174], [0.173967, -0.03254, 41.103493], [2.604531, 2.764771, 25.608517], [2.660047, 2.796646, 33.353174], [2.622588, 2.762758, 41.099652], [1.456972, 1.374764, 27.67579], [1.396837, 1.399715, 35.384338], [1.380074, 1.388555, 43.166811], [4.257109, 1.412565, 27.428918], [4.193337, 1.396785, 35.195825], [4.210727, 1.391285, 42.885273], [1.411149, 4.161705, 27.664328], [1.399663, 4.196215, 35.384338], [1.418375, 4.184895, 43.167803], [4.205574, 4.222131, 27.421095], [4.196163, 4.193285, 35.195825], [4.181063, 4.183958, 42.885513], [5.256528, 5.427176, 21.778125], [5.458139, 5.58711, 29.479537], [5.456547, 5.592854, 37.226989], [5.327389, 5.549182, 44.953152], [2.966523, 2.796852, 29.482296], [2.932953, 2.796354, 37.226989], [3.046958, 2.759386, 44.985465], [-0.034267, 0.139442, 23.669424], [0.0, 0.0, 31.416266], [0.01051, 0.094592, 39.159837], [2.827578, 2.929318, 23.668752], [2.7965, 2.7965, 31.416266], [2.794012, 2.892406, 39.177186], [2.737781, 2.773848, 0.064015], [-0.069532, 0.018972, 27.533717], [0.0, 0.0, 35.290081], [-0.008361, 0.124416, 43.021448], [2.714666, 2.808624, 27.548246], [2.7965, 2.7965, 35.290081], [2.809085, 2.921521, 43.059186], [2.773122, 5.625302, 25.654685], [2.794516, 5.592366, 33.353174], [2.794277, 5.682122, 41.088254], [-0.005478, 2.83466, 25.62945], [0.001984, 2.795866, 33.353174], [0.005578, 2.885126, 41.087686], [2.770016, 0.1619, 21.825468], [2.779238, 0.001215, 29.500473], [2.798484, 0.000634, 37.226989], [2.791811, 0.110791, 44.921968], [5.56788, 2.801448, 29.490132], [5.591016, 2.797134, 37.226989], [5.587484, 2.897049, 44.924217]]}}, "run_times": ["r²SCAN relaxation of a strained layer in the DFT code, 4 runs (20 atoms): 38 to 52 s each on 16 vCPUs (AMD EPYC, Intel Xeon).", "r²SCAN bands and permittivity of a strained layer in the DFT code, 2 runs (20 atoms): 80 to 133 s each on 16 vCPUs (AMD EPYC, Intel Xeon).", "r²SCAN, HSE06, dielectric-dependent hybrid and spin–orbit levels of a strained layer in the DFT code, 2 runs (20 atoms): 88 to 189 s each on 16 vCPUs (AMD EPYC, Intel Xeon).", "r²SCAN relaxation of the superlattice (120 atoms): 269 s on 16 vCPUs (Intel Xeon)."]}